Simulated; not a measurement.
{"formula": "AgPd3O6", "space_group": "Cmmm", "property": "magnetic ground state among collinear orders", "method": {"name": "r²SCAN", "program": "dft", "known_error": "On oxides and halides that come out as metals without a U in our tests, it told rightly whether a magnet has a net moment or is an antiferromagnet in 25 of 44, and gave moments to 32 of 38 that have no magnetic order. Its competing phases and elements may have used any of our builds. Put on one zero, their energies agreed within 0.13 meV per atom in nine of ten, but about one magnetic run in fifty ended in another state."}, "notes": ["The moments are spins alone, and a site's is that within a sphere whose radius is about 0.4 of its atom's shortest bond.", "A label such as Pd1 counts that element's sites, in the structure's order.", "Without a U, r²SCAN can turn an insulating oxide or halide with moments into a metal.", "r²SCAN can give a metal moments that are too large, or that the real one lacks, and can choose the wrong order."], "caution": "Some of these results are doubtful; see the notes after them.", "values": {"magnetic_order": "ferromagnetic", "kind_of_order_is_decided_in_this_method": true, "net_moment_μB_per_formula_unit": 0.82, "magnetisation_T": 0.083, "site_moments_μB": {"Ag": 0.31, "Pd1": 0.06, "O1": 0.2}, "spin_polarisation_at_fermi_level_percent": -18, "list_of_orders": [{"order": "parallel spins", "energy_meV_per_magnetic_atom": 0}, {"order": "spins opposed in none of the Ag–Ag pairs at 3.08 Å and all at 6.27 Å", "energy_meV_per_magnetic_atom": 6.1}, {"order": "spins opposed in all of the Ag–Ag pairs at 3.08 Å and none at 6.27 Å", "energy_meV_per_magnetic_atom": 6.8}, {"order": "spins opposed in all of the Ag–Ag pairs at 3.08 Å and all at 6.27 Å", "energy_meV_per_magnetic_atom": 6.9}]}, "structure": {"cell": {"a": 7.262, "b": 10.221, "c": 3.081}, "sites": [["Ag", "2a", 0, 0, 0], ["Pd", "2b", 0.5, 0, 0], ["Pd", "4f", 0.25, 0.25, 0.5], ["O", "4j", 0, 0.1617, 0.5], ["O", "8p", 0.2012, 0.3711, 0]], "relaxed_in": "r²SCAN", "starting_structure": "a calculated one from the Open Quantum Materials Database"}, "ground_state": {"method": "r²SCAN", "program": "dft", "energy_above_hull_meV_per_atom": 0}, "notes_on_the_results": {"notes": ["By their coarse meshes of k-points, the list's energies can be several meV off.", "The polarisation is averaged over about 0.1 eV, and is negative since it favours the minority spin.", "This is the lowest state found from ten collinear starts. The list's distances and energies, per Ag, are from rougher runs with fewer k-points, on the structure relaxed from parallel spins. With the full k-points, and relaxed only where that promised a gain, the best other state lies 8.5 meV per Ag higher. The list leaves out further states, from +17.3 up.", "It isn't a half-metal: the majority spin has a gap of 0.28 eV, but the Fermi level lies 0.21 eV below it."]}}